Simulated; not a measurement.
{"formula": "CuNiGeS4", "space_group": "Imma", "property": "Bader charges", "method": {"name": "r²SCAN, with Bader's analysis of the density", "program": "our DFT code", "known_error": "In our tests on over 100 crystals, our DFT code's and VASP's mean charges of an element differed by 0.01 e in the median, and by about 0.3 e at most, in perchlorates, where our DFT code's match a calculation with all the electrons."}, "notes": ["Sites are numbered by element in the order of the structure's list, and are given only where an element's atoms differ by 0.05 e or more.", "A Bader charge is not an oxidation state: in a salt it's usually smaller, and in an alloy it also counts how the atoms share the space.", "Our own script averages the atoms' charges, and gives any maximum of the density on a bond between two like atoms of a non-metal or metalloid to those atoms.", "Electrons between the atoms, as in an electride, count as an atom's unless the density has a maximum there.", "The remaining notes are on the crystal's structure and ground state.", "Without a U, r²SCAN can turn an insulating sulfide or selenide with moments into a metal, as r²SCAN did GaV₄S₈ in our tests, though most such metals had no gap in HSE06 either.", "r²SCAN can give a metal moments that are too large, or that the real one lacks, and can choose the wrong order."], "caution": "The crystal's structure or ground state is in some doubt; see the notes after the results.", "values": {"mean_charges_e": {"Cu": 0.6, "Ni": 0.81, "Ge": 1.41, "S": -0.71}, "charges_of_unlike_sites_e": {"S1": -0.68, "S2": -0.73}, "mean_basin_volumes_Å3": {"Cu": 13.5, "Ni": 9.7, "Ge": 10.8, "S": 20.9}}, "structure": {"cell": {"a": 6.962, "b": 7.014, "c": 9.615}, "sites": [["Cu", "4e", 0, 0.25, 0.6323], ["Ni", "4c", 0.25, 0.25, 0.25], ["Ge", "4a", 0, 0, 0], ["S", "8h", 0, 0.0223, 0.2449], ["S", "8i", 0.2403, 0.25, 0.0106]], "relaxed_in": "r²SCAN", "starting_structure": "a calculated one from the Alexandria database"}, "ground_state": {"method": "r²SCAN", "program": "our DFT code", "energy_above_hull_meV_per_atom": 33, "magnetic_order": "ferromagnetic", "kind_of_order_is_decided_in_this_method": false}, "notes_on_the_results": {"notes": ["The remaining notes are on the crystal's structure and ground state.", "The magnetic order is undecided, since the lowest states are too close to rank with confidence."]}, "run_times": {"this_property": ["Our DFT code, r²SCAN single point with Bader charges (14 atoms, 8×8×8 k-mesh, spin-polarised): 69 s on 16 vCPUs (AMD EPYC)."]}}